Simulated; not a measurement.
{"formula": "Fe3Co", "space_group": "Cmcm", "property": "surface energy and work function", "of": {"face": "(1 1 0)", "termination": "2 Fe, with FeCo at 1.17 Å beneath it as cut"}, "method": {"name": "r²SCAN on a slab", "program": "dft", "known_error": "In our r²SCAN tests on four faces of Fe and Ni, work functions were 0.25 to 1.0 eV too low, and Fe's mean surface energy matched measurement; other magnets' are untested."}, "notes": ["The slab was started in the crystal's magnetic order, and no other was tried at the face.", "The surface stress is rough: in our test on one face of a metal, it went from 0.8 to 1.9 N/m with the mesh and the thickness.", "The moments are sizes, for each element's outermost atoms, however deep those lie. Each is within a sphere whose radius is about 0.4 of its atom's shortest bond, so a change in that bond at the face changes the value by that alone.", "The cut breaks 60.8 Fe–Fe (2.45 to 2.87 Å) and 20.3 Fe–Co (2.46 to 2.85 Å) bonds per nm², for the two new faces together.", "The slab is bare and stoichiometric. A learned potential (PET-OMat) chose its cut and starting positions, from which r²SCAN relaxed it. A reconstruction may have been missed, and no other thickness was tried.", "The remaining notes are on the crystal's structure and ground state.", "r²SCAN puts the magnetic metals Cr, Fe and Co too low in energy beside many of their compounds, so one that has been made can seem unstable, most of all where that element is among its competing phases.", "r²SCAN can give a metal moments that are too large, or that the real one lacks, and can choose the wrong order."], "structure": {"cell": {"a": 5.696, "b": 8.019, "c": 4.012}, "sites": [["Fe", "4c", 0, 0.1221, 0.25], ["Fe", "8g", 0.2477, 0.3746, 0.25], ["Co", "4c", 0, 0.6261, 0.25]], "relaxed_in": "r²SCAN", "starting_structure": "a calculated one from the Alexandria database", "slab": {"atoms": 24, "thickness_A": 13.9, "surface_cell": {"a": 4.01, "b": 4.92, "gamma": 90.0}}}, "values": {"surface_energy_J_per_m2": 2.79, "work_function_eV": 3.96, "tensile_surface_stress_averaged_over_directions_N_per_m": 2.0, "outer_atoms_move_out_from_slab_middle_A": {"Fe": -0.07}, "moment_within_spheres_of_topmost_atoms_μB": {"Fe": 3.04, "Co": 1.94}, "their_moment_within_spheres_in_the_crystal_μB": {"Fe": 2.78, "Co": 1.92}}, "ground_state": {"method": "r²SCAN", "program": "dft", "energy_above_hull_meV_per_atom": 6, "magnetic_order": "ferromagnetic"}, "notes_on_the_results": {"notes": ["Another cut of this face gives 2.86 J/m²."]}, "run_times": {"this_property": ["The learned potential PET-OMat, first guess at the structure, which DFT may not use (8 atoms): 10 s on 4 vCPUs (Intel Xeon).", "The learned potential PET-OMat, screening and relaxations of candidate slabs, 3 runs (at most 96 atoms): from 19 s (1 face) to 95 s (12 faces) on 16 vCPUs, summing to 2.7 min.", "r²SCAN relaxation in a fixed cell, 4 runs (24 atoms, spin-polarised, cell with vacuum): from 41 s (64 k-points, 4 steps) to 80 s (72 k-points, 5 steps) on 16 vCPUs, summing to 3.9 min.", "r²SCAN single point, 7 runs (spin-polarised): from 24 s (8 atoms, 2,057 k-points) to 85 s (24 atoms, 154 k-points, cell with vacuum) on 16 vCPUs (AMD EPYC), summing to 6.2 min.", "Together these used 3.4 vCPU-hours.", "These runs were for 4 cuts of its faces together."]}}